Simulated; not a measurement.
{"formula": "GdRh2Si2", "space_group": "I4/mmm", "property": "relaxed structure and formation energy", "method": {"name": "r²SCAN", "program": "dft", "known_error": "On alloys and other crystals with few anions or none in our tests, it missed measured formation enthalpies by 0.05 eV per atom and volumes by 1.5% on average. Its competing phases and elements may have used one too. Put on one zero, their energies agreed within 0.13 meV per atom in nine of ten, but about one magnetic run in fifty ended in another state."}, "notes": ["A learned potential took the relaxation's first steps, and DFT finished it. No distortion of lower symmetry was looked for, except any that an order of spins or orbitals brings, so the crystal may be unstable against one.", "The hull is built from a list of measured and predicted phases of these elements, in the same method. Most of those were relaxed by a learned potential and then loosely by DFT, which in a few left the potential's cell as it was.", "In our tests the cohesive energies of 22 transition metals missed by 0.4 eV per atom on average, and a compound carries its elements' errors in proportion.", "The states at the Fermi level are averaged over about 0.1 eV.", "The formation energy is relative to ferromagnetic hcp Gd, fcc Rh and diamond Si.", "Our list of phases has no other structure of this formula, so none was compared.", "r²SCAN can choose the wrong magnetic order in a metal."], "values": {"formation_energy_eV_per_atom": -1.169, "energy_above_hull_meV_per_atom": 0, "cohesive_energy_eV_per_atom": 6.02, "band_gap_eV": 0.0, "states_at_fermi_level_per_eV_per_atom": 0.25, "unenhanced_sommerfeld_coefficient_mJ_per_K2_per_mol_of_atoms": 0.58, "density_g_per_cm3": 8.48, "volume_Å3_per_atom": 16.43, "magnetic_order": "antiferromagnetic", "kind_of_order_is_decided_in_this_method": true, "net_moment_μB_per_formula_unit": 0.0, "dimensions_of_bonding": 3, "is_polar": false, "nearest_neighbours_Å": {"Rh–Si": 2.39, "Gd–Si": 3.12}, "neighbours": {"Gd": "8 Si at 3.12 Å and 8 Rh at 3.22 Å", "Rh": "4 Si at 2.39 Å, 4 Rh at 2.86 Å and 4 Gd at 3.22 Å", "Si": "4 Rh at 2.39 Å, 1 Si at 2.48 Å and 4 Gd at 3.12 Å"}, "lowest_mixture_of_other_formulas": [{"formula": "GdRh3Si2", "space_group": "Imma", "share_of_atoms": 0.436, "formation_energy_eV_per_atom": -1.113, "structure_is_by_analogy": true}, {"formula": "Gd2Rh3Si5", "space_group": "C2/c", "share_of_atoms": 0.364, "formation_energy_eV_per_atom": -1.005, "structure_is_by_analogy": true}, {"formula": "Gd3Rh4Si4", "space_group": "Immm", "share_of_atoms": 0.2, "formation_energy_eV_per_atom": -1.087, "structure_is_by_analogy": true}], "energy_above_that_mixture_meV_per_atom": -101}, "measured": ["The measured magnetic order of its Gd atoms is antiferromagnetic, in ferromagnetic planes stacked antiferromagnetically along c, by resonant x-ray scattering, on a single crystal, at low temperature (Kliemt et al., arXiv:1703.04114, 2017).", "The measured Néel temperature of its Gd atoms is 107 K, by heat capacity and magnetic susceptibility, on a single crystal (Kliemt and Krellner, arXiv:1612.00781, 2016).", "The measured direction of the moments of its Gd atoms is along [110], at 3.5 K, from the magnetisation in a field, on a single crystal (Kliemt et al., arXiv:1703.04114, 2017).", "The measured Weiss temperature is 8 ± 5 K, from the magnetic susceptibility, on a single crystal (Kliemt and Krellner, arXiv:1612.00781, 2016).", "The measured effective moment of the f ion is 8.28 μB, fitted from 200 to 400 K, by a Curie–Weiss fit, on a single crystal (Kliemt and Krellner, arXiv:1612.00781, 2016).", "The measured Sommerfeld coefficient is about 4 mJ/K² per mole of formula units, in the antiferromagnetic phase, below 5 K, from the heat capacity, on a single crystal (Kliemt and Krellner, arXiv:1612.00781, 2016).", "A real order can be non-collinear, or repeat over a longer distance than any of the few arrangements that are calculated.", "Measured: Sommerfeld coefficient 0.8 mJ/(K² mol of atoms) (roughly, in the antiferromagnetic phase, below 5 K, from the heat capacity, on a single crystal)."], "structure": {"cell": {"a": 4.049, "c": 10.022}, "sites": [["Gd", "2a", 0, 0, 0], ["Rh", "4d", 0, 0.5, 0.25], ["Si", "4e", 0, 0, 0.3765]], "relaxed_in": "r²SCAN", "before_relaxation": {"source": "a calculated one from the Materials Project", "space_group": "I4/mmm", "cell": {"a": 4.054, "c": 10.013}, "sites": [["Gd", "2a", 0, 0, 0], ["Rh", "4d", 0, 0.5, 0.25], ["Si", "4e", 0, 0, 0.3769]]}}, "notes_on_the_results": {"notes": ["The relaxed crystal is itself among the listed phases, one from the Materials Project, and the Materials Project or the COD lists a sample in its space group."]}, "run_times": {"relaxation_and_ground_state": ["r²SCAN single point, 6 runs (spin-polarised): from 5 s (5 atoms, 512 k-points, light settings) to 11 s (10 atoms, 256 k-points, light settings) on 4 vCPUs (AMD EPYC), summing to 47 s.", "r²SCAN single point, 2 runs (10 atoms, spin-polarised): 7 s (576 k-points) and 11 s (288 k-points, light settings) on 16 vCPUs (AMD EPYC).", "r²SCAN relaxation (5 atoms, 512 k-points, spin-polarised, 6 steps): 11 s on 4 vCPUs (AMD EPYC).", "r²SCAN relaxation (10 atoms, 576 k-points, spin-polarised, 4 steps): 19 s on 16 vCPUs (AMD EPYC).", "r²SCAN single point with band energies (10 atoms, 576 k-points, bands at 148 k-points, spin-polarised): 18 s on 16 vCPUs (AMD EPYC).", "Together these used 19 vCPU-minutes."]}}